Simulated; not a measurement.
{"material": "amorphous Hf₈₁La₁₉ oxide", "family": "amorphous high-κ oxides", "design": {"base": "Hf", "second": "La", "second_percent": 19, "third": null, "third_percent": 0, "fourth": null, "fourth_percent": 0, "nitrogen": 0}, "nominal_atomic_percent": {"Hf": 27.88, "La": 6.54, "O": 65.58}, "method": "The learned potential PET-MAD-S 1.6 cooled 6 melts of about 99 atoms (starting temperature 4300 to 4500 K) at 94 to 99 K/ps, with its pressure corrected to DFT's, to 45% of their starting temperature, and then to 300 K in a few ps. r²SCAN+rVV10 then relaxed each glass's atoms and volume at 0 K. Springs kept the hot anions from pairing. So fast a quench leaves more disorder than a real glass has, and the composition may really crystallise or unmix. VASP then calculated the cells in r²SCAN+rVV10 at one k-point, without spin. A cell counts as relaxed if no force is over 0.15 eV/Å. A learned potential proposes how the ions follow a strain or a field, and directions in which it slides are pinned. That can leave one cell's modulus a fifth too high. The moduli are Voigt's averages, an upper bound. Neighbours are counted within 1.32 times the cation's usual distance to its three nearest anions, and their means are over the cations. The mean bond length averages each kind of bond's median. The formation energy is from the elements' crystals and molecules, whose runs had their own cutoff and k-meshes, with no correction. The electrons' responses are plain r²SCAN's. The spectrum is of independent electrons on a finer mesh, with the empty bands raised by HSE06's shift. Tauc's line is fitted where α is 30,000 to 200,000 per cm, and no gap is given where it ends well below the cells' lowest transitions. The index is at 633 nm, from ε∞ in a finite field, with that spectrum's dispersion.", "check_against_measurements": {"summary": "Against measurements on dense films and bulk glasses of oxides and oxynitrides, this method's mean error, and its root-mean-square error in a change, were: density 1% low and 5% (45 cases); Young's modulus 18% low and 21% (29 cases); index 1% high and 3% (34 cases); dielectric constant κ 3% low and 37% (76 cases); Tauc gap 13% low and 23% (31 cases, and 1 with no value). Over amorphous materials of all sorts, they were 1% high and 2% for 50 bond lengths, and 1% high and 13% for 53 coordination numbers. No formation energy or thermal conductivity was compared.", "properties": {"density": {"bar": "met", "least_change_taken_as_resolved": "12%"}, "Young's modulus": {"bar": "missed, with an error in a change of 21% (23% among films), against a bar of 11% and 64% for predicting no change", "least_change_taken_as_resolved": "26%"}, "refractive index": {"bar": "missed, with an error in a change of 4.1% among films, against a bar of 3.5% and 19% for predicting no change", "least_change_taken_as_resolved": "7%"}, "dielectric constant κ": {"bar": "missed, with an error in a change of 37% (45% among films), against a bar of 15% and 90% for predicting no change", "least_change_taken_as_resolved": "57%"}, "Tauc gap": {"bar": "missed, with an error in a change of 23%, against a bar of 9% and 39% for predicting no change", "least_change_taken_as_resolved": "26%"}, "mean bond length": {"bar": "missed, with an error in a change of 2.7% among films, against a bar of 2% and 22% for predicting no change", "least_change_taken_as_resolved": "4%"}, "mean coordination number": {"bar": "missed, with an error in a change of 13% (15% among films), against a bar of 10% and 69% for predicting no change", "least_change_taken_as_resolved": "17%"}}}, "density_g_per_cm3": {"mean": 8.734, "standard_error": 0.149, "cells": 6}, "youngs_modulus_gpa": {"mean": 132.991, "standard_error": 4.688, "cells": 6}, "refractive_index": {"mean": 2.078, "standard_error": 0.009, "cells": 4}, "static_dielectric_constant": {"mean": 20.578, "standard_error": 1.259, "cells": 4}, "tauc_gap_ev": {"mean": 5.551, "standard_error": 0.107, "cells": 4}, "mean_coordination": {"mean": 6.466, "standard_error": 0.076, "cells": 6}, "mean_bond_length_angstrom": {"mean": 2.186, "standard_error": 0.006, "cells": 6}, "formation_energy_ev_per_atom": {"mean": -3.755, "standard_error": 0.009, "cells": 6}, "reuss_lower_bound_on_youngs_modulus_gpa": 123.435, "neighbours": {"Hf": {"O": {"number": 6.283, "median_distance_angstrom": 2.102}}, "La": {"O": {"number": 7.263, "median_distance_angstrom": 2.506}}, "O": {"Hf": {"number": 2.681, "median_distance_angstrom": 2.102}, "La": {"number": 0.71, "median_distance_angstrom": 2.506}}}, "spectrum": {"note": "Near and below the gap it includes the defect states that so fast a quench leaves.", "photon_energy_ev": [4.6, 5.1, 5.6, 6.1, 6.6, 7.1, 7.6, 8.1, 8.6], "epsilon_2": [0.0, 0.001, 0.066, 0.464, 1.628, 3.157, 4.527, 5.136, 5.317]}, "notes_on_the_results": {"remarks": ["HSE06's highest filled and lowest empty levels at Γ, which may be a defect's, lie 5.38, 5.53, 5.40, 5.06 eV apart in the cells. It puts the six levels on each side of the gap 1.12 eV further apart, on average, than r²SCAN does.", "Tauc's line is fitted to the cells' mean r²SCAN spectrum of independent electrons, raised by that much, where α is 30,000 to 200,000 cm⁻¹. α first reaches 10,000 cm⁻¹ at 5.70 eV and 100,000 cm⁻¹ at 6.30 eV.", "The cells' own indices are 2.083, 2.075, 2.054, 2.099, and those cells' mean density is 8.811 g/cm³."]}, "run_times": ["melt and quench on the learned potential PET-MAD-S 1.6 (with VASP's single points, to correct its pressure), 6 runs (96 to 104 atoms): 5,334 to 9,306 s each on 4 vCPUs (AMD EPYC, Intel Xeon).", "r²SCAN+rVV10 relaxation in VASP, 6 runs (96 to 104 atoms): 430 to 1,486 s each on 16 vCPUs (AMD EPYC, Intel Xeon).", "r²SCAN response to a field in VASP, 4 runs (96 to 104 atoms): 1,646 to 3,503 s each on 16 vCPUs (AMD EPYC, Intel Xeon).", "r²SCAN+rVV10 force constants in VASP, 4 runs (96 to 104 atoms): 482 to 1,218 s each on 16 vCPUs (AMD EPYC, Intel Xeon).", "r²SCAN+rVV10 elastic constants in VASP, 6 runs (96 to 104 atoms): 1,103 to 2,516 s each on 16 vCPUs (AMD EPYC, Intel Xeon).", "HSE06 levels in VASP, 4 runs (96 to 104 atoms): 195 to 534 s each on 16 vCPUs (AMD EPYC, Intel Xeon).", "r²SCAN optical spectrum in VASP, 4 runs (96 to 104 atoms): 1,077 to 1,376 s each on 16 vCPUs (AMD EPYC)."]}